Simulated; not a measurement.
{"formula": "La2TiPd4Sb3", "space_group": "P-4m2", "property": "Mössbauer parameters", "of": {"nucleus": "121Sb"}, "method": {"name": "r²SCAN", "program": "dft", "known_error": "In our tests its isomer shifts missed 16 measured ones by 0.5 mm/s on average, and its quadrupole couplings missed 83 measured ones of various elements, three of them Sb's, by 10% in the median."}, "notes": ["The parameters are for atoms at rest. Velocities are for the γ ray of 37.13 keV. The coupling is eQVzz, for the ground level's tabulated quadrupole moment Q of −543 mb (Stone, IAEA, INDC(NDS)-0833, 2021). A site's number counts its element's sites in the structure's order.", "The hyperfine field rests on the calculated magnetic order, leaves out its orbital and dipolar parts, and isn't given as a value. At Sb in Pd₂MnSb it was 15% too large (Phys. Rev. C 13, OSTI 7362589).", "The isomer shift is against InSb, from the density at the nucleus by a straight line that is fitted to the measured shifts of 16 sites. In our tests that line put InSb itself at +0.47 mm/s, and not at zero. How well it ranks similar crystals hasn't been tested.", "Spin–orbit coupling is left out, which can move the gradients at and beside Sb. In our tests it moved some heavy elements' by next to nothing, and Bi's in Bi₂Se₃ by over half.", "The gradients are those of the magnetic state, whose order, uneven filling of the orbitals or slight distortion can give a site a gradient or an asymmetry that the structure's symmetry forbids.", "The remaining notes are on the crystal's structure and ground state.", "r²SCAN can give a metal moments that are too large, or that the real one lacks, and can choose the wrong order."], "values": {"sites": {"Sb1": {"isomer_shift_mm_per_s": 2.48, "quadrupole_coupling_mm_per_s": 0.26, "Vzz_1e21_V_per_m2": -0.6, "asymmetry": 0, "Vzz_axis": "along c", "contact_hyperfine_field_T": null}, "Sb2": {"isomer_shift_mm_per_s": 1.89, "quadrupole_coupling_mm_per_s": -2.35, "Vzz_1e21_V_per_m2": 5.36, "asymmetry": 0.45, "Vzz_axis": "along c (towards a neighbouring Pd)", "contact_hyperfine_field_T": null}}, "mean_isomer_shift_mm_per_s": 2.09}, "structure": {"cell": {"a": 4.493, "c": 10.977}, "sites": [["La", "2g", 0, 0.5, 0.2633], ["Ti", "1a", 0, 0, 0], ["Pd", "1c", 0.5, 0.5, 0.5], ["Pd", "1d", 0, 0, 0.5], ["Pd", "2g", 0, 0.5, 0.8739], ["Sb", "1b", 0.5, 0.5, 0], ["Sb", "2g", 0, 0.5, 0.6342]], "relaxed_in": "r²SCAN", "starting_structure": "a calculated one from the Alexandria database"}, "ground_state": {"method": "r²SCAN", "program": "dft", "energy_above_hull_meV_per_atom": 93, "magnetic_order": "ferromagnetic"}, "notes_on_the_results": {"notes": ["At Sb1 the calculation gives a contact hyperfine field of −3.9 T, counted as positive along the crystal's net spin moment.", "At Sb2 the calculation gives a contact hyperfine field of −0.2 T, counted as positive along the crystal's net spin moment.", "By Löwdin's projections, Sb1's valence shell holds 1.53 s and 3.79 p electrons, of which the p orbital along the axis of Vzz holds 1.24 electrons, and the two across it 1.27 each on average; Sb2's valence shell holds 1.51 s and 3.64 p electrons, of which the p orbital along the axis of Vzz holds 1.19 electrons, and the two across it 1.23 each on average. These counts move charge from anions to cations, so they compare only between sites with like neighbours, and to about 0.03 electron. In our tests an imbalance of under 0.2 electron followed the gradient poorly. In a few test crystals an s electron was worth about −19 mm/s of shift, and a p electron +1."]}, "run_times": {"this_property": ["r²SCAN single point with electric field gradients, 2 runs (10 atoms, spin-polarised): 56 s (784 k-points) and 4.1 min (1,690 k-points) on 16 vCPUs.", "r²SCAN single point (10 atoms, 512 k-points, spin-polarised): 35 s on 16 vCPUs (AMD EPYC).", "Together these used 90 vCPU-minutes."]}}